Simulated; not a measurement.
{"formula": "Ba4Sr2Au", "space_group": "C2/m", "property": "magnetic moments under pressure", "method": {"name": "r²SCAN, from cells of slightly less and more volume with the shape and atoms relaxed, at 0 K", "program": "dft", "known_error": "In our tests of r²SCAN on three strongly magnetic metals, the net moment's fall with pressure was within 12% of the measured one in two of them, but three times too small in YFe₂, and in 29 crystals whose d ln m/d ln V was 1 or more, another meta-GGA found no magnetic order in half, and typically differed by a factor of two in the rest."}, "notes": ["The values leave out spin–orbit coupling."], "caution": "The crystal's structure or ground state is in some doubt; see the notes after the results.", "values": {"log_moment_slope_with_log_volume": -0.51, "hydrostatic_bulk_modulus_GPa": 10.2}, "structure": {"cell": {"a": 17.053, "b": 4.671, "c": 10.304, "beta": 105.18}, "sites": [["Ba", "4i", 0.1474, 0, 0.535], ["Ba", "4i", 0.4739, 0, 0.1999], ["Sr", "4i", 0.1903, 0, 0.1261], ["Au", "2a", 0, 0, 0]], "relaxed_in": "r²SCAN", "starting_structure": "a calculated one from the Alexandria database"}, "ground_state": {"method": "r²SCAN", "program": "dft", "energy_above_hull_meV_per_atom": 0, "magnetic_order": "ferromagnetic", "kind_of_order_is_decided_in_this_method": false}, "notes_on_the_results": {"notes": ["With 2% less and more volume (steps of 0.02 in ln V), and the shape and atoms relaxed, in the same magnetic order, the pressure changes by +0.21 and −0.20 GPa, which is a bulk modulus of 10.2 GPa. Each 1% of volume changes a by 0.10%, b by 0.18% and c by 0.71%, and the angles too.", "The integral of the spin density's size, which is 0.49 μB per atom, changes by +0.90% when squeezed and by −1.14% when stretched, so d ln m/d ln V is −0.51. The net moment changes by +0.032 and −0.048 μB per formula unit.", "The remaining notes are on the crystal's structure and ground state.", "The magnetic order is undecided, since a rougher run with opposed spins, which are slight within the atomic spheres, ended near or below parallel spins and wasn't followed up. DFT often gives a metal weak moments that the real one lacks, so this one's may not be real."]}, "run_times": {"this_property": ["r²SCAN relaxation in a fixed cell, 9 runs (7 atoms, 240 k-points, spin-polarised): from 51 s (1 step) to 2.2 min (4 steps) on 16 vCPUs (AMD EPYC), summing to 12 min."]}}